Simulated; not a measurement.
{"formula": "Sc4CoRu3", "space_group": "I4/mmm", "property": "relaxed structure and formation energy", "method": {"name": "r²SCAN", "program": "dft", "known_error": "On magnetic metals in our tests, it missed measured formation enthalpies by 0.08 eV per atom and volumes by 2% on average. Its competing phases and elements may have used any of our builds. Put on one zero, their energies agreed within 0.13 meV per atom in nine of ten, but about one magnetic run in fifty ended in another state."}, "notes": ["A learned potential took the relaxation's first steps, and DFT finished it. No distortion of lower symmetry was looked for, except any that an order of spins or orbitals brings, so the crystal may be unstable against one.", "The hull is built from a list of measured and predicted phases of these elements, in the same method. Most of those were relaxed by a learned potential and then loosely by DFT, which in a few left the potential's cell as it was.", "In our tests the cohesive energies of 22 transition metals missed by 0.4 eV per atom on average, and a compound carries its elements' errors in proportion.", "The states at the Fermi level are averaged over about 0.1 eV.", "A label such as Ru1 counts that element's sites, in the structure's order.", "The formation energy is relative to hcp Sc (ferromagnetic in r²SCAN, unlike the real metal; the moments lower that metal by about 40 meV per Sc atom), ferromagnetic fcc Co (lower in r²SCAN than its usual form) and hcp Ru.", "Our list of phases has no other structure of this formula, so none was compared.", "r²SCAN puts the magnetic metals Cr, Fe and Co too low in energy beside many of their compounds, so one that has been made can seem unstable, most of all where that element is among its competing phases. In our tests, the formation energies of CoSb, Co₂P, Zr₂Co, HfCo₂, FeGe, FeSi and Cr₃Si lay about 0.1 to 0.2 eV per atom above measured ones, but those of Pt's alloys with Cr or Fe (CrPt₃, FePt, FePt₃ and Fe₃Pt) lay about as far below.", "r²SCAN can give a metal moments that are too large, or that the real one lacks, and can choose the wrong order."], "values": {"formation_energy_eV_per_atom": -0.501, "energy_above_hull_meV_per_atom": 8, "cohesive_energy_eV_per_atom": 5.47, "band_gap_eV": 0.0, "states_at_fermi_level_per_eV_per_atom": 0.65, "unenhanced_sommerfeld_coefficient_mJ_per_K2_per_mol_of_atoms": 1.54, "density_g_per_cm3": 6.95, "volume_Å3_per_atom": 16.17, "magnetic_order": "antiferromagnetic", "kind_of_order_is_decided_in_this_method": true, "net_moment_μB_per_formula_unit": 0.0, "dimensions_of_bonding": 3, "is_polar": false, "nearest_neighbours_Å": {"Sc–Ru": 2.74, "Sc–Co": 2.77}, "neighbours": {"Sc": "6 Ru (2 at 2.74, 2 at 2.76 and 2 at 2.77 Å), 2 Co at 2.77 Å and 6 Sc (1 at 3.17, 4 at 3.18 and 1 at 3.22 Å)", "Co": "8 Sc at 2.77 Å and 6 Ru at 3.18 Å", "Ru1": "8 Sc at 2.77 Å, 4 Co at 3.18 Å and 2 Ru at 3.21 Å", "Ru2": "8 Sc (4 at 2.74 and 4 at 2.76 Å), 5 Ru (4 at 3.18 and 1 at 3.21 Å) and 1 Co at 3.18 Å"}, "lowest_mixture_of_other_formulas": [{"formula": "Sc5Ru4", "space_group": "I4/mmm", "share_of_atoms": 0.562, "formation_energy_eV_per_atom": -0.565, "structure_is_from": "our own calculations"}, {"formula": "ScRu", "space_group": "Pm-3m", "share_of_atoms": 0.25, "formation_energy_eV_per_atom": -0.559, "structure_is_from": "the Materials Project"}, {"formula": "ScCo2", "space_group": "Fd-3m", "share_of_atoms": 0.188, "formation_energy_eV_per_atom": -0.275, "structure_is_from": "the Materials Project"}], "energy_above_that_mixture_meV_per_atom": 8}, "structure": {"cell": {"a": 4.498, "c": 12.792}, "sites": [["Sc", "8g", 0, 0.5, 0.126], ["Co", "2a", 0, 0, 0], ["Ru", "2b", 0, 0, 0.5], ["Ru", "4e", 0, 0, 0.249]], "relaxed_in": "r²SCAN", "before_relaxation": {"source": "a calculated one from the Alexandria database", "space_group": "I4/mmm", "cell": {"a": 4.513, "c": 12.748}, "sites": [["Sc", "8g", 0, 0.5, 0.1243], ["Co", "2a", 0, 0, 0], ["Ru", "2b", 0, 0, 0.5], ["Ru", "4e", 0, 0, 0.2489]]}}, "notes_on_the_results": {"notes": ["The relaxed crystal is itself among the listed phases, one from Alexandria."]}, "run_times": {"relaxation_and_ground_state": ["The learned potential PET-OMat, first guess at the structure, which DFT may not use (8 atoms): 6 s on 4 vCPUs (AMD EPYC).", "r²SCAN single point, 9 runs: from 8 s (8 atoms, 256 k-points, spin-polarised, light settings) to 83 s (16 atoms, 144 k-points, spin-polarised, light settings) on 4 vCPUs, summing to 4.3 min.", "r²SCAN single point, 2 runs (16 atoms, spin-polarised): 23 s (128 k-points, light settings) and 61 s (400 k-points) on 16 vCPUs (Intel Xeon).", "r²SCAN relaxation, 2 runs (8 atoms, spin-polarised, 4 steps): 23 s (288 k-points) and 50 s (800 k-points) on 4 vCPUs (Intel Xeon 6975P-C).", "r²SCAN relaxation (16 atoms, 144 k-points, spin-polarised, 5 steps): 34 s on 16 vCPUs (AMD EPYC).", "r²SCAN single point with band energies (16 atoms, 400 k-points, bands at 285 k-points, spin-polarised): 92 s on 16 vCPUs (AMD EPYC).", "Together these used 79 vCPU-minutes."]}}